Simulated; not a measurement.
{"formula": "K2MnNb6Cl18", "space_group": "R-3", "property": "lattice thermal conductivity", "of": {"temperature_K": 600}, "method": {"name": "the phonons' Boltzmann equation with three-phonon, four-phonon and isotope scattering but none by spins, and wave-like tunnelling between branches, on forces from r²SCAN+U", "program": "The DFT code, phono3py 4.13 and FourPhonon 1.3, with our own scripts for the force constants", "known_error": "In our tests near 300 K, some in PBEsol, crystals that were too anharmonic for this method or had imaginary modes came out at 0.3 to 4 times the measured value."}, "notes": ["The crystal is taken as perfectly ordered, and any mixing of its elements on one kind of site, as in a solid solution, would usually lower the conductivity, and greatly if their masses differ widely.", "The forces are those of the ferromagnetic state that was calculated, at 0 K. Heat that the spins carry is left out, and so is their scattering of phonons. That scattering would lower the lattice's part, above all where the spins are disordered. In our test at 300 K, MnF₂, MnO and MnTe, and NiO and Fe₂O₃ with a U, came out at 0.7 to 1.4 times their measured conductivities, but Cr₂O₃ at 3.4 times.", "An element's sites are numbered in the order in which the structure lists them.", "Wavevectors q are in the reciprocal axes of the conventional cell.", "The remaining notes are on the crystal's structure and ground state.", "In our tests on five chlorides and bromides, the gap in r²SCAN with a U was up to 1.5 eV too narrow.", "r²SCAN+U can choose the wrong magnetic order, or give one to a crystal that really has none."], "caution": "Some of these results are doubtful; see the notes after them.", "structure": {"cell": {"a": 9.226, "c": 25.384}, "sites": [["K", "6c", 0, 0, 0.2775], ["Mn", "3a", 0, 0, 0], ["Nb", "18f", 0.0426, 0.2007, 0.5469], ["Cl", "18f", 0.0293, 0.2436, 0.9413], ["Cl", "18f", 0.0496, 0.2355, 0.389], ["Cl", "18f", 0.0504, 0.2445, 0.1675]], "relaxed_in": "r²SCAN+U (U = 1.7 eV on Mn)", "starting_structure": "a calculated one from the Materials Project"}, "values": {"conductivity_W_per_m_K": null}, "ground_state": {"method": "r²SCAN+U", "program": "dft", "energy_above_hull_meV_per_atom": 0, "magnetic_order": "ferromagnetic", "kind_of_order_is_decided_in_this_method": false}, "notes_on_the_results": {"notes": ["The conductivity isn't settled, since at 600 K the calculated widths of its phonons are on average 12.7% of their frequencies, and we trust this perturbation theory only up to 8%. Without four-phonon scattering, whose calculated rates are unsure once they are so high, the mean width would be 5.1%. The fitted force constants give no imaginary phonon.", "The solution itself came to 0.41 W/(m K), as a mean over directions. That and the figures below may be far off, and count as no values. In our tests, crystals that were too anharmonic mostly came out at 0.4 to 0.9 times their measured conductivities, but CuI at 4 times. The force constants were fitted to the forces in 52 randomly displaced supercells, with Born charges found by perturbation theory with PBEsol+U, on the crystal as relaxed in that, with a U of 3.9 eV on Mn.", "By direction, the solution came to 0.40 W/(m K) in the plane of a and b, and 0.44 along c.", "The heat capacity is 1.76 MJ/(m³ K). In displacements as large as classical thermal motion's, the cubic forces are 22% of the harmonic ones. The strongest bonds set that figure, which says little of a loosely held atom. Over all the modes, most of which carry little heat, the phonons' widths are on average 12.7% of their frequencies, and would be 5.1% without four-phonon scattering. Four-phonon collisions make 27% of the scattering of those that carry the heat.", "Half of the heat is carried by phonons below 29 cm⁻¹, and nine tenths below 146, in a spectrum that reaches 368 and whose widest gap runs from 283 to 306. Half is carried by free paths of over 8.5 nm, in modes that hold 0.37% of the heat capacity. Half is carried by phonons that are faster than 2.0 km/s, and half by those that live longer than 3.6 ps. These medians follow whichever modes still carry the heat, so more scattering can raise them.", "By frequency, in steps of 25 cm⁻¹ from zero, the shares of the heat are 37, 48, 1, 0, 1, 3, 2, 1, 1 and 1%, with 4% above 250. By branch, counted from the lowest at each wavevector, the first 6 carry 29, 33, 22, 0, 1 and 0%, and the other 75 together 14%.", "These are the 8 modes with the largest shares of the heat on this mesh of 225 wavevectors, each with its number of equivalent wavevectors, its frequency, speed and lifetime, and their joint share: branch 3 at q = (1/5, 0, 0), ×6, 30 cm⁻¹, 3.2 km/s, 3.7 ps, 7.3%; branch 3 at q = (0, 0, 1/3), ×2, 18 cm⁻¹, 4.1 km/s, 13 ps, 6.5%; branch 1 at q = (1/5, 0, 0), ×6, 17 cm⁻¹, 2.0 km/s, 7.5 ps, 5.8%; branch 2 at q = (0, 1/5, 1/3), ×6, 20 cm⁻¹, 2.1 km/s, 6.5 ps, 4.5%; branch 2 at q = (1/5, 0, 0), ×6, 19 cm⁻¹, 2.3 km/s, 3.9 ps, 4.1%; branch 2 at q = (1/5, 0, 1/3), ×6, 22 cm⁻¹, 2.2 km/s, 4.5 ps, 3.5%; branch 1 at q = (1/5, 0, 1/3), ×6, 21 cm⁻¹, 2.1 km/s, 4.8 ps, 3.4%; branch 3 at q = (0, 1/5, 1/3), ×6, 35 cm⁻¹, 3.2 km/s, 2.0 ps, 3.2%. The modes nearest Γ also stand for the longer waves that the mesh misses, so their shares, and those of the lowest frequencies, depend on the mesh. The four-phonon rates are sampled at random, so the lifetime and share of a mode that is scattered mostly that way can be far off.", "It would be 25% higher without four-phonon scattering, 1% higher with one isotope of each element, and the same by relaxation times. Tunnelling between modes gives 54% of it, or 0.22 W/(m K), which is left out of the shares of the heat above. Our own correction for the longest sound waves, which phono3py's mesh samples poorly, gives 8% of the conductivity. In grains of 100 nm, whose walls scatter every phonon, it is 0.39 W/(m K), or 95% as much. That includes 0.22 W/(m K) of tunnelling, which was calculated again with the walls' scattering added to the modes' widths. Of the heat in those grains, tunnelling aside, half is carried below 29 cm⁻¹ and nine tenths below 159, and the lowest three branches carry 83%. With tunnelling, the conductivity within such a grain is 0.39 W/(m K) along a, 0.39 along b and 0.41 along c. Tunnelling isn't calculated again for the mean values without four-phonon scattering and with one isotope of each element, but is held at 0.22 W/(m K).", "By the fitted force constants, the lowest optical mode at Γ is 57 cm⁻¹, with 53% of its kinetic energy on K, 36% on Cl (18% on Cl2) and 11% on Nb; and the lowest mode of the waves that double the cell, at q = (0, 0, 3/2), is 35 cm⁻¹, moving the atoms mostly perpendicular to c, with 48% of its kinetic energy on Nb and 47% on Cl (19% on Cl3 and 17% on Cl2). Under 40 cm⁻¹ the fit can be off by tens of cm⁻¹, and can hide a weak instability. A mode can be low because its atoms are heavy, so these shares needn't show which atom is held most loosely.", "At 600 K its phonons are strongly damped. Heat then also shifts their frequencies, which is left out, and can change the value by a third or more.", "A separate calculation of its harmonic spectrum, by frozen waves, found no imaginary mode at its own wavevectors.", "The remaining notes are on the crystal's structure and ground state.", "The magnetic order is undecided, since the lowest states are too close to rank with confidence. The spins lie 9.2 Å or more apart and hardly couple, so they would be paramagnetic at all but the lowest temperatures."]}, "run_times": {"this_property": ["Drawing of randomly displaced supercells: 2 s on 4 vCPUs (AMD EPYC).", "r²SCAN+U single point, 56 runs (spin-polarised): from 25 s (81 atoms, 4 k-points) to 2.1 min (81 atoms, 18 k-points) on 16 vCPUs (AMD EPYC), summing to 54 min.", "PBEsol+U single point (27 atoms, 16 k-points, spin-polarised): 12 s on 4 vCPUs (AMD EPYC).", "PBEsol+U single point (27 atoms, 4×4×4 k-mesh, spin-polarised): 19 s on 16 vCPUs (AMD EPYC).", "PBEsol+U relaxation (27 atoms, 16 k-points, spin-polarised, 6 steps): 14 s on 16 vCPUs (AMD EPYC).", "PBEsol+U single point with band energies, 2 runs (27 atoms, 4×4×4 k-mesh, spin-polarised): 12 s (bands at 3 k-points) and 38 s (bands at 38 k-points) on 16 vCPUs (AMD EPYC).", "PBEsol+U DFPT permittivity and Born charges with their ground state (27 atoms, 50 k-points, further k-points of its own for the field's response, spin-polarised): 2.3 min on 16 vCPUs (AMD EPYC).", "phono3py and FourPhonon, phonon Boltzmann transport with three-phonon scattering and randomly sampled four-phonon processes, after a fit of force constants to given forces (27 atoms, 225 three-phonon q-points): 6.5 min on 16 vCPUs (AMD EPYC).", "Together these used 17 vCPU-hours."]}}